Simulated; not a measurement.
{"formula": "Nb3WS8", "space_group": "R3m", "property": "band gap", "method": {"name": "HSE06, without phonons or spin–orbit coupling", "program": "dft", "known_error": "In our tests HSE06 left no gap in two magnets that are measured to have one of about 1 eV or more."}, "notes": ["The calculation keeps the crystal's symmetry, so it could miss a gap that needs orbitals or charges to order, or atoms to pair.", "Spin–orbit coupling, which is left out, can open a gap in a partly filled 4d or 5d shell.", "An atomic sphere holds only a third to three quarters of a 4d or 5d ion's spin.", "The remaining notes are on the crystal's structure and ground state.", "r²SCAN+rVV10 can give a metal moments that are too large, or that the real one lacks, and can choose the wrong order."], "caution": "The crystal's structure or ground state is in some doubt; see the notes after the results.", "values": {"band_gap_eV": 0.0, "sizes_of_the_largest_moments_within_atomic_spheres_μB": {"Nb": 0.51}}, "structure": {"cell": {"a": 3.299, "c": 73.476}, "sites": [["Nb", "3a", 0, 0, 0], ["Nb", "3a", 0, 0, 0.2497], ["Nb", "3a", 0, 0, 0.4994], ["W", "3a", 0, 0, 0.7497], ["S", "3a", 0, 0, 0.0624], ["S", "3a", 0, 0, 0.1037], ["S", "3a", 0, 0, 0.312], ["S", "3a", 0, 0, 0.3548], ["S", "3a", 0, 0, 0.5617], ["S", "3a", 0, 0, 0.6044], ["S", "3a", 0, 0, 0.8113], ["S", "3a", 0, 0, 0.8541]], "relaxed_in": "r²SCAN+rVV10", "starting_structure": "a calculated one from the Materials Project"}, "ground_state": {"method": "r²SCAN+rVV10", "program": "dft", "energy_above_hull_meV_per_atom": 18, "band_gap_eV": 0.0, "band_gap_with_spin_orbit_eV": 0.0, "magnetic_order": "ferromagnetic", "kind_of_order_is_decided_in_this_method": false}, "notes_on_the_results": {"notes": ["Neither spin has a gap at the Fermi level in HSE06.", "The remaining notes are on the crystal's structure and ground state.", "The magnetic order is undecided, since the lowest states are too close to rank with confidence."]}, "run_times": {"this_property": ["HSE06 single point with band energies, 2 runs (12 atoms, 64 k-points, bands at 4 k-points, spin-polarised): 47 s to 2.5 min each on 16 vCPUs (AMD EPYC).", "PBEsol+U single point, 4 runs (12 atoms, 25 k-points, spin-polarised): 7 to 20 s each on 4 vCPUs, summing to 52 s.", "PBEsol+U search for the lowest filling of the orbitals (12 atoms, 25 k-points, spin-polarised, light settings): 1.9 min on 4 vCPUs (Intel Xeon 6975P-C).", "Together these used 65 vCPU-minutes."]}}